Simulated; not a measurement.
{"material": "amorphous P₀.₆Mg₀.₄O₁.₆₃N₀.₁₈ on 4H-SiC", "family": "amorphous insulators on GaN and silicon carbide", "design": {"channel": "4H-SiC", "host": "P", "guest": "Mg", "share": 0.4, "nitrogen": 0.1}, "what": "one periodic stack of amorphous P₀.₆Mg₀.₄O₁.₆₃N₀.₁₈ and 4H-SiC(0001), with two interfaces", "formula": "Mg16C120H24N8O76P24Si120", "method": "Quenched from the melt with the learned potential PET-MAD, and partly relaxed in r²SCAN with the channel's inner planes held. The barriers use this stack's line-up, HSE06 edges for the channel, and dielectric-dependent PBE0 edges for the vibrating glass. The channel is two mirrored halves, whose backs are capped with hydrogen and face each other across a gap.", "check_against_measurements": {"summary": "Barriers for holes were compared with 18 photoemission values from three groups, mostly of simple oxides on GaN. A change of insulator within one group's values was 0.63 eV off, against 1.03 eV for predicting no change, but among the metal oxides alone it was hardly better than predicting no change. Barriers for electrons failed the same check (1.6 eV off, no better than no change), and oxynitrides, the interface's own dipole and the other properties are unchecked.", "properties": {"barrier for holes": {"bar": "missed, with an error in a change of 0.63 eV, where 0.5 was allowed and predicting no change gives 1.03", "least_change_taken_as_resolved": "0.65 eV"}}, "failed": {"barrier for electrons": "an error in a change of 1.63 eV, against a bar of 0.50 and 1.60 for predicting no change"}}, "known_limit": "Against 12 measured cases on GaN and SiC, ten of this method's conduction edges were within about 0.8 eV, as often high as low. MgO's was about 3 eV too low, and that of an oxide of Al and Ti 1.5 eV too high. So a change in the barrier for electrons between insulators was no better than predicting none.", "caveats": ["By our own rule, a cell is partly crystallised if its cations' strongest Bragg peak is over half a perfect crystal's. Glassy ones have 0.15 to 0.4 of it, and some lie between.", "The hybrid's gaps of these glasses can miss those of real films by about 2 eV either way. Silica's is 9.9 eV against a measured 8.9 (Afanas'ev and Stesmans, 2000), and MgO's barriers on GaN are 2.3 eV for holes and 0.1 for electrons, against a measured 1.2 and 2.8 (Supardan and colleagues, 2019)."], "quench_ps": 13.8, "partly_crystallised": false, "strongest_bragg_peak_of_the_cations": 0.229, "barriers_ev": {"electrons": 3.371, "holes": 2.21}, "r2scan_gap_at_one_k_point_ev": 1.791, "largest_force_left_ev_angstrom": 0.306, "structure_from_learned_potential": {"lattice_angstrom": [[9.228, 5.328, 0.0], [-9.228, 5.328, 0.0], [0.0, 0.0, 48.2]], "sites_fractional": [["Si", 0.9994, 0.5027, 0.567], ["Si", 0.1743, 0.8427, 0.5723], ["Si", 0.9912, 0.9999, 0.5692], ["Si", 0.1642, 0.3367, 0.5673], ["Si", 0.3299, 0.6631, 0.5682], ["Si", 0.3426, 0.1784, 0.57], ["Si", 0.5034, 0.5005, 0.5684], ["Si", 0.6655, 0.834, 0.5653], ["Si", 0.502, 0.0031, 0.5669], ["Si", 0.6777, 0.3363, 0.5675], ["Si", 0.8227, 0.6599, 0.5685], ["Si", 0.8287, 0.1646, 0.5658], ["C", 0.1684, 0.6735, 0.5566], ["C", 0.3334, 0.006, 0.5568], ["C", 0.1662, 0.1675, 0.5582], ["C", 0.3338, 0.4998, 0.5552], ["C", 0.4954, 0.8308, 0.5555], ["C", 0.5063, 0.3371, 0.5555], ["C", 0.6622, 0.6681, 0.5539], ["C", 0.8325, 0.0006, 0.5532], ["C", 0.6658, 0.1651, 0.5533], ["C", 0.8382, 0.5043, 0.5539], ["C", 0.0006, 0.8346, 0.5594], ["C", 0.9972, 0.3336, 0.5548], ["Si", 0.167, 0.6691, 0.5166], ["Si", 0.3327, 0.0012, 0.5168], ["Si", 0.1666, 0.1666, 0.5169], ["Si", 0.3339, 0.5003, 0.516], ["Si", 0.4987, 0.8322, 0.516], ["Si", 0.5012, 0.3338, 0.5163], ["Si", 0.6653, 0.6661, 0.5156], ["Si", 0.8334, 1.0, 0.5151], ["Si", 0.6665, 0.1664, 0.5153], ["Si", 0.8343, 0.5007, 0.5157], ["Si", 0.0007, 0.8334, 0.5175], ["Si", 0.9991, 0.3334, 0.5157], ["C", 0.1667, 0.5, 0.5034], ["C", 0.3333, 0.8333, 0.5034], ["C", 0.1667, 1.0, 0.5034], ["C", 0.3333, 0.3333, 0.5034], ["C", 0.5, 0.6667, 0.5034], ["C", 0.5, 0.1667, 0.5034], ["C", 0.6667, 0.5, 0.5034], ["C", 0.8333, 0.8333, 0.5034], ["C", 0.6667, 1.0, 0.5034], ["C", 0.8333, 0.3333, 0.5034], ["C", 0.0, 0.6667, 0.5034], ["C", 0.0, 0.1667, 0.5034], ["Si", 0.1667, 0.5, 0.4641], ["Si", 0.3333, 0.8333, 0.4641], ["Si", 0.1667, 1.0, 0.4641], ["Si", 0.3333, 0.3333, 0.4641], ["Si", 0.5, 0.6667, 0.4641], ["Si", 0.5, 0.1667, 0.4641], ["Si", 0.6667, 0.5, 0.4641], ["Si", 0.8333, 0.8333, 0.4641], ["Si", 0.6667, 1.0, 0.4641], ["Si", 0.8333, 0.3333, 0.4641], ["Si", 0.0, 0.6667, 0.4641], ["Si", 0.0, 0.1667, 0.4641], ["C", 0.1667, 0.6667, 0.451], ["C", 0.3333, 0.0, 0.451], ["C", 0.1667, 0.1667, 0.451], ["C", 0.3333, 0.5, 0.451], ["C", 0.5, 0.8333, 0.451], ["C", 0.5, 0.3333, 0.451], ["C", 0.6667, 0.6667, 0.451], ["C", 0.8333, 0.0, 0.451], ["C", 0.6667, 0.1667, 0.451], ["C", 0.8333, 0.5, 0.451], ["C", 0.0, 0.8333, 0.451], ["C", 0.0, 0.3333, 0.451], ["Si", 0.1667, 0.6667, 0.4118], ["Si", 0.3333, 0.0, 0.4118], ["Si", 0.1667, 0.1667, 0.4118], ["Si", 0.3333, 0.5, 0.4118], ["Si", 0.5, 0.8333, 0.4118], ["Si", 0.5, 0.3333, 0.4118], ["Si", 0.6667, 0.6667, 0.4118], ["Si", 0.8333, 0.0, 0.4118], ["Si", 0.6667, 0.1667, 0.4118], ["Si", 0.8333, 0.5, 0.4118], ["Si", 0.0, 0.8333, 0.4118], ["Si", 0.0, 0.3333, 0.4118], ["C", 1.0, 0.5, 0.3989], ["C", 0.1667, 0.8333, 0.3989], ["C", 0.0, 0.0, 0.3989], ["C", 0.1667, 0.3333, 0.3989], ["C", 0.3333, 0.6667, 0.3989], ["C", 0.3333, 0.1667, 0.3989], ["C", 0.5, 0.5, 0.3989], ["C", 0.6667, 0.8333, 0.3989], ["C", 0.5, 1.0, 0.3989], ["C", 0.6667, 0.3333, 0.3989], ["C", 0.8333, 0.6667, 0.3989], ["C", 0.8333, 0.1667, 0.3989], ["Si", 1.0, 0.5, 0.3596], ["Si", 0.1667, 0.8333, 0.3596], ["Si", 0.0, 0.0, 0.3596], ["Si", 0.1667, 0.3333, 0.3596], ["Si", 0.3333, 0.6667, 0.3596], ["Si", 0.3333, 0.1667, 0.3596], ["Si", 0.5, 0.5, 0.3596], ["Si", 0.6667, 0.8333, 0.3596], ["Si", 0.5, 1.0, 0.3596], ["Si", 0.6667, 0.3333, 0.3596], ["Si", 0.8333, 0.6667, 0.3596], ["Si", 0.8333, 0.1667, 0.3596], ["C", 0.1667, 0.6667, 0.3465], ["C", 0.3333, 0.0, 0.3465], ["C", 0.1667, 0.1667, 0.3465], ["C", 0.3333, 0.5, 0.3465], ["C", 0.5, 0.8333, 0.3465], ["C", 0.5, 0.3333, 0.3465], ["C", 0.6667, 0.6667, 0.3465], ["C", 0.8333, 0.0, 0.3465], ["C", 0.6667, 0.1667, 0.3465], ["C", 0.8333, 0.5, 0.3465], ["C", 0.0, 0.8333, 0.3465], ["C", 0.0, 0.3333, 0.3465], ["H", 0.1667, 0.6667, 0.3243], ["H", 0.3333, 0.0, 0.3243], ["H", 0.1667, 0.1667, 0.3243], ["H", 0.3333, 0.5, 0.3243], ["H", 0.5, 0.8333, 0.3243], ["H", 0.5, 0.3333, 0.3243], ["H", 0.6667, 0.6667, 0.3243], ["H", 0.8333, 0.0, 0.3243], ["H", 0.6667, 0.1667, 0.3243], ["H", 0.8333, 0.5, 0.3243], ["H", 0.0, 0.8333, 0.3243], ["H", 0.0, 0.3333, 0.3243], ["Si", 0.0006, 0.4962, 0.9982], ["Si", 0.1718, 0.8303, 0.9984], ["Si", 0.0044, 0.0041, 0.0019], ["Si", 0.1611, 0.3295, 0.0002], ["Si", 0.3312, 0.6694, 0.9997], ["Si", 0.3337, 0.1675, 0.9979], ["Si", 0.5023, 0.5053, 0.9975], ["Si", 0.6721, 0.8383, 0.0019], ["Si", 0.5061, 0.0039, 0.0023], ["Si", 0.6688, 0.33, 0.9986], ["Si", 0.8357, 0.6759, 0.9981], ["Si", 0.8374, 0.1703, 0.0034], ["C", 0.1657, 0.6655, 0.0131], ["C", 0.3355, 0.0001, 0.0119], ["C", 0.1696, 0.1676, 0.0136], ["C", 0.3339, 0.5015, 0.0112], ["C", 0.5022, 0.834, 0.0129], ["C", 0.5035, 0.3364, 0.0106], ["C", 0.6687, 0.669, 0.0126], ["C", 0.8371, 0.0027, 0.0147], ["C", 0.6695, 0.17, 0.015], ["C", 0.8329, 0.5037, 0.0098], ["C", 0.0051, 0.8347, 0.0118], ["C", 0.0006, 0.3347, 0.0148], ["Si", 0.1663, 0.6662, 0.052], ["Si", 0.333, 0.9999, 0.0518], ["Si", 0.1672, 0.1668, 0.0524], ["Si", 0.3335, 0.5003, 0.0515], ["Si", 0.5, 0.833, 0.0525], ["Si", 0.5008, 0.3342, 0.0512], ["Si", 0.6669, 0.6662, 0.0521], ["Si", 0.8343, 0.0007, 0.0533], ["Si", 0.667, 0.1679, 0.0533], ["Si", 0.833, 0.5009, 0.0511], ["Si", 0.0013, 0.833, 0.0519], ["Si", 0.0004, 0.334, 0.0529], ["C", 0.1667, 0.5, 0.0652], ["C", 0.3333, 0.8333, 0.0652], ["C", 0.1667, 1.0, 0.0652], ["C", 0.3333, 0.3333, 0.0652], ["C", 0.5, 0.6667, 0.0652], ["C", 0.5, 0.1667, 0.0652], ["C", 0.6667, 0.5, 0.0652], ["C", 0.8333, 0.8333, 0.0652], ["C", 0.6667, 1.0, 0.0652], ["C", 0.8333, 0.3333, 0.0652], ["C", 0.0, 0.6667, 0.0652], ["C", 0.0, 0.1667, 0.0652], ["Si", 0.1667, 0.5, 0.1045], ["Si", 0.3333, 0.8333, 0.1045], ["Si", 0.1667, 1.0, 0.1045], ["Si", 0.3333, 0.3333, 0.1045], ["Si", 0.5, 0.6667, 0.1045], ["Si", 0.5, 0.1667, 0.1045], ["Si", 0.6667, 0.5, 0.1045], ["Si", 0.8333, 0.8333, 0.1045], ["Si", 0.6667, 1.0, 0.1045], ["Si", 0.8333, 0.3333, 0.1045], ["Si", 0.0, 0.6667, 0.1045], ["Si", 0.0, 0.1667, 0.1045], ["C", 0.1667, 0.6667, 0.1176], ["C", 0.3333, 0.0, 0.1176], ["C", 0.1667, 0.1667, 0.1176], ["C", 0.3333, 0.5, 0.1176], ["C", 0.5, 0.8333, 0.1176], ["C", 0.5, 0.3333, 0.1176], ["C", 0.6667, 0.6667, 0.1176], ["C", 0.8333, 0.0, 0.1176], ["C", 0.6667, 0.1667, 0.1176], ["C", 0.8333, 0.5, 0.1176], ["C", 0.0, 0.8333, 0.1176], ["C", 0.0, 0.3333, 0.1176], ["Si", 0.1667, 0.6667, 0.1567], ["Si", 0.3333, 0.0, 0.1567], ["Si", 0.1667, 0.1667, 0.1567], ["Si", 0.3333, 0.5, 0.1567], ["Si", 0.5, 0.8333, 0.1567], ["Si", 0.5, 0.3333, 0.1567], ["Si", 0.6667, 0.6667, 0.1567], ["Si", 0.8333, 0.0, 0.1567], ["Si", 0.6667, 0.1667, 0.1567], ["Si", 0.8333, 0.5, 0.1567], ["Si", 0.0, 0.8333, 0.1567], ["Si", 0.0, 0.3333, 0.1567], ["C", 1.0, 0.5, 0.1697], ["C", 0.1667, 0.8333, 0.1697], ["C", 0.0, 0.0, 0.1697], ["C", 0.1667, 0.3333, 0.1697], ["C", 0.3333, 0.6667, 0.1697], ["C", 0.3333, 0.1667, 0.1697], ["C", 0.5, 0.5, 0.1697], ["C", 0.6667, 0.8333, 0.1697], ["C", 0.5, 1.0, 0.1697], ["C", 0.6667, 0.3333, 0.1697], ["C", 0.8333, 0.6667, 0.1697], ["C", 0.8333, 0.1667, 0.1697], ["Si", 1.0, 0.5, 0.209], ["Si", 0.1667, 0.8333, 0.209], ["Si", 0.0, 0.0, 0.209], ["Si", 0.1667, 0.3333, 0.209], ["Si", 0.3333, 0.6667, 0.209], ["Si", 0.3333, 0.1667, 0.209], ["Si", 0.5, 0.5, 0.209], ["Si", 0.6667, 0.8333, 0.209], ["Si", 0.5, 1.0, 0.209], ["Si", 0.6667, 0.3333, 0.209], ["Si", 0.8333, 0.6667, 0.209], ["Si", 0.8333, 0.1667, 0.209], ["C", 0.1667, 0.6667, 0.222], ["C", 0.3333, 0.0, 0.222], ["C", 0.1667, 0.1667, 0.222], ["C", 0.3333, 0.5, 0.222], ["C", 0.5, 0.8333, 0.222], ["C", 0.5, 0.3333, 0.222], ["C", 0.6667, 0.6667, 0.222], ["C", 0.8333, 0.0, 0.222], ["C", 0.6667, 0.1667, 0.222], ["C", 0.8333, 0.5, 0.222], ["C", 0.0, 0.8333, 0.222], ["C", 0.0, 0.3333, 0.222], ["H", 0.1667, 0.6667, 0.2442], ["H", 0.3333, 0.0, 0.2442], ["H", 0.1667, 0.1667, 0.2442], ["H", 0.3333, 0.5, 0.2442], ["H", 0.5, 0.8333, 0.2442], ["H", 0.5, 0.3333, 0.2442], ["H", 0.6667, 0.6667, 0.2442], ["H", 0.8333, 0.0, 0.2442], ["H", 0.6667, 0.1667, 0.2442], ["H", 0.8333, 0.5, 0.2442], ["H", 0.0, 0.8333, 0.2442], ["H", 0.0, 0.3333, 0.2442], ["O", 0.8341, 0.7851, 0.7748], ["O", 0.0262, 0.5011, 0.6012], ["P", 0.6699, 0.3062, 0.7434], ["O", 0.6115, 0.2221, 0.8139], ["N", 0.2211, 0.8776, 0.6118], ["P", 0.169, 0.1961, 0.7798], ["P", 0.9679, 0.4883, 0.725], ["O", 0.3744, 0.8753, 0.9275], ["O", 0.1039, 0.9943, 0.6421], ["O", 0.1191, 0.2638, 0.7544], ["P", 0.84, 0.8658, 0.9534], ["N", 0.4478, 0.0271, 0.6529], ["O", 0.1404, 0.247, 0.8062], ["N", 0.0142, 0.4256, 0.8363], ["P", 0.1986, 0.4205, 0.7415], ["P", 0.1343, 0.2176, 0.8889], ["Mg", 0.8587, 0.0813, 0.9006], ["Mg", 0.7592, 0.5978, 0.6363], ["O", 0.8178, 0.162, 0.9689], ["O", 0.9465, 0.9987, 0.6032], ["O", 0.1568, 0.3591, 0.6014], ["O", 0.3133, 0.4529, 0.9305], ["O", 0.4014, 0.7676, 0.783], ["O", 0.0113, 0.0974, 0.8731], ["O", 0.83, 0.3404, 0.7344], ["O", 0.5333, 0.9901, 0.7068], ["Mg", 0.1159, 0.437, 0.9394], ["O", 0.3187, 0.5212, 0.7618], ["P", 0.4779, 0.5448, 0.9317], ["O", 0.7893, 0.0081, 0.701], ["O", 0.0565, 0.0284, 0.7764], ["O", 0.1671, 0.8204, 0.6658], ["P", 0.8034, 0.9926, 0.614], ["O", 0.6499, 0.6793, 0.6565], ["P", 0.3911, 0.9657, 0.624], ["O", 0.7593, 0.6167, 0.5982], ["O", 0.35, 0.5476, 0.8144], ["O", 0.6728, 0.2879, 0.9638], ["O", 0.6789, 0.855, 0.5996], ["O", 0.5339, 0.0607, 0.8565], ["O", 0.5735, 0.3642, 0.6388], ["Mg", 0.4305, 0.1354, 0.7857], ["O", 0.0553, 0.2611, 0.9115], ["P", 0.3162, 0.6151, 0.7905], ["Mg", 0.2301, 0.2387, 0.9427], ["Mg", 0.8504, 0.6143, 0.7707], ["O", 0.9871, 0.4721, 0.6948], ["O", 0.9639, 0.7251, 0.6308], ["O", 0.3532, 0.0732, 0.8232], ["N", 0.2373, 0.1269, 0.6876], ["O", 0.243, 0.3466, 0.8702], ["P", 0.1569, 0.4941, 0.6148], ["O", 0.8174, 0.1355, 0.6004], ["O", 0.5064, 0.2804, 0.8567], ["P", 0.9858, 0.4647, 0.8048], ["P", 0.5018, 0.0778, 0.7276], ["O", 0.6787, 0.43, 0.7593], ["O", 0.3287, 0.6906, 0.9658], ["O", 0.8379, 0.723, 0.9633], ["O", 0.3157, 0.2204, 0.7729], ["Mg", 0.734, 0.1298, 0.792], ["O", 0.1343, 0.3059, 0.9678], ["O", 0.34, 0.0026, 0.7314], ["O", 0.9584, 0.6139, 0.7358], ["O", 0.5208, 0.5029, 0.697], ["Mg", 0.5437, 0.8793, 0.9131], ["P", 0.8923, 0.9383, 0.7663], ["Mg", 0.426, 0.3365, 0.8858], ["P", 0.6858, 0.0641, 0.8562], ["O", 0.9313, 0.9421, 0.7334], ["O", 0.5194, 0.5307, 0.9637], ["O", 0.3654, 0.2081, 0.6047], ["O", 0.8414, 0.9041, 0.9238], ["O", 0.6859, 0.1093, 0.9254], ["O", 0.7696, 0.9897, 0.6435], ["O", 0.5411, 0.0203, 0.9683], ["P", 0.257, 0.7523, 0.9436], ["O", 0.1385, 0.481, 0.645], ["O", 0.299, 0.6304, 0.6031], ["O", 0.8693, 0.4887, 0.8731], ["O", 0.335, 0.353, 0.6448], ["N", 0.5745, 0.2492, 0.7151], ["O", 0.5417, 0.4741, 0.9137], ["P", 0.8919, 0.3796, 0.8596], ["O", 0.9057, 0.3268, 0.7882], ["N", 0.8099, 0.2177, 0.8688], ["O", 0.9575, 0.9246, 0.6832], ["O", 0.7321, 0.7451, 0.7069], ["Mg", 0.333, 0.3439, 0.6869], ["O", 0.0449, 0.1793, 0.6641], ["P", 0.1043, 0.8443, 0.6401], ["O", 0.9813, 0.9923, 0.9672], ["Mg", 0.6778, 0.3464, 0.6795], ["O", 0.2398, 0.1809, 0.9042], ["O", 0.0001, 0.4771, 0.966], ["O", 0.4775, 0.4754, 0.6025], ["Mg", 0.3055, 0.9804, 0.6891], ["O", 0.7151, 0.3323, 0.5987], ["O", 0.7631, 0.5565, 0.679], ["Mg", 0.6646, 0.037, 0.6752], ["P", 0.6792, 0.1491, 0.955], ["O", 0.238, 0.4133, 0.7124], ["O", 0.7153, 0.0322, 0.8276], ["O", 0.7655, 0.2429, 0.6617], ["Mg", 0.9791, 0.3262, 0.6683], ["O", 0.16, 0.63, 0.9252], ["O", 0.7025, 0.8568, 0.9677], ["O", 0.532, 0.7008, 0.9244], ["O", 0.9244, 0.564, 0.8026], ["Mg", 0.6529, 0.1986, 0.6276], ["P", 0.4976, 0.1648, 0.8375], ["P", 0.0993, 0.0759, 0.6708], ["O", 0.1807, 0.8144, 0.9639], ["Mg", 0.1923, 0.3877, 0.8348], ["O", 0.6682, 0.9549, 0.8789], ["P", 0.8473, 0.9105, 0.7057], ["P", 0.6582, 0.616, 0.684], ["N", 0.5923, 0.1424, 0.7579], ["P", 0.4382, 0.3508, 0.6246], ["O", 0.1464, 0.559, 0.7921], ["O", 0.3256, 0.1672, 0.9652], ["O", 0.0918, 0.4802, 0.7417], ["O", 0.8111, 0.0154, 0.7708], ["N", 0.5116, 0.0098, 0.6017]]}, "structure_after_r2scan": {"lattice_angstrom": [[9.228, 5.328, 0.0], [-9.228, 5.328, 0.0], [0.0, 0.0, 48.2]], "sites_fractional": [["Si", 0.9986, 0.5016, 0.5674], ["Si", 0.1725, 0.8422, 0.5727], ["Si", 0.9916, 0.9991, 0.5693], ["Si", 0.1639, 0.3361, 0.5675], ["Si", 0.3293, 0.6626, 0.5684], ["Si", 0.3411, 0.1775, 0.5701], ["Si", 0.5016, 0.4991, 0.569], ["Si", 0.6654, 0.8336, 0.566], ["Si", 0.5011, 0.0024, 0.5673], ["Si", 0.678, 0.3352, 0.5685], ["Si", 0.8213, 0.6586, 0.5694], ["Si", 0.8286, 0.1643, 0.5664], ["C", 0.1676, 0.6727, 0.5568], ["C", 0.3326, 0.0053, 0.5569], ["C", 0.1657, 0.1672, 0.5581], ["C", 0.3332, 0.4994, 0.5554], ["C", 0.4955, 0.8306, 0.5559], ["C", 0.5062, 0.3365, 0.5559], ["C", 0.6615, 0.6672, 0.5545], ["C", 0.8323, 0.0002, 0.5535], ["C", 0.6657, 0.1645, 0.5537], ["C", 0.8371, 0.5036, 0.5544], ["C", 0.9991, 0.8334, 0.5595], ["C", 0.9968, 0.3329, 0.555], ["Si", 0.1668, 0.6689, 0.5168], ["Si", 0.3326, 0.001, 0.517], ["Si", 0.1665, 0.1665, 0.517], ["Si", 0.3339, 0.5003, 0.5162], ["Si", 0.4986, 0.8319, 0.5162], ["Si", 0.5015, 0.3338, 0.5167], ["Si", 0.665, 0.666, 0.516], ["Si", 0.8332, 0.9999, 0.5154], ["Si", 0.6665, 0.1663, 0.5156], ["Si", 0.8342, 0.5006, 0.5161], ["Si", 0.0003, 0.8329, 0.5177], ["Si", 0.9988, 0.333, 0.5159], ["C", 0.1667, 0.5, 0.5034], ["C", 0.3333, 0.8333, 0.5034], ["C", 0.1667, 1.0, 0.5034], ["C", 0.3333, 0.3333, 0.5034], ["C", 0.5, 0.6667, 0.5034], ["C", 0.5, 0.1667, 0.5034], ["C", 0.6667, 0.5, 0.5034], ["C", 0.8333, 0.8333, 0.5034], ["C", 0.6667, 1.0, 0.5034], ["C", 0.8333, 0.3333, 0.5034], ["C", 0.0, 0.6667, 0.5034], ["C", 0.0, 0.1667, 0.5034], ["Si", 0.1667, 0.5, 0.4641], ["Si", 0.3333, 0.8333, 0.4641], ["Si", 0.1667, 1.0, 0.4641], ["Si", 0.3333, 0.3333, 0.4641], ["Si", 0.5, 0.6667, 0.4641], ["Si", 0.5, 0.1667, 0.4641], ["Si", 0.6667, 0.5, 0.4641], ["Si", 0.8333, 0.8333, 0.4641], ["Si", 0.6667, 1.0, 0.4641], ["Si", 0.8333, 0.3333, 0.4641], ["Si", 0.0, 0.6667, 0.4641], ["Si", 0.0, 0.1667, 0.4641], ["C", 0.1667, 0.6667, 0.451], ["C", 0.3333, 0.0, 0.451], ["C", 0.1667, 0.1667, 0.451], ["C", 0.3333, 0.5, 0.451], ["C", 0.5, 0.8333, 0.451], ["C", 0.5, 0.3333, 0.451], ["C", 0.6667, 0.6667, 0.451], ["C", 0.8333, 0.0, 0.451], ["C", 0.6667, 0.1667, 0.451], ["C", 0.8333, 0.5, 0.451], ["C", 0.0, 0.8333, 0.451], ["C", 0.0, 0.3333, 0.451], ["Si", 0.1667, 0.6667, 0.4118], ["Si", 0.3333, 0.0, 0.4118], ["Si", 0.1667, 0.1667, 0.4118], ["Si", 0.3333, 0.5, 0.4118], ["Si", 0.5, 0.8333, 0.4118], ["Si", 0.5, 0.3333, 0.4118], ["Si", 0.6667, 0.6667, 0.4118], ["Si", 0.8333, 0.0, 0.4118], ["Si", 0.6667, 0.1667, 0.4118], ["Si", 0.8333, 0.5, 0.4118], ["Si", 0.0, 0.8333, 0.4118], ["Si", 0.0, 0.3333, 0.4118], ["C", 1.0, 0.5, 0.3989], ["C", 0.1667, 0.8333, 0.3989], ["C", 0.0, 0.0, 0.3989], ["C", 0.1667, 0.3333, 0.3989], ["C", 0.3333, 0.6667, 0.3989], ["C", 0.3333, 0.1667, 0.3989], ["C", 0.5, 0.5, 0.3989], ["C", 0.6667, 0.8333, 0.3989], ["C", 0.5, 1.0, 0.3989], ["C", 0.6667, 0.3333, 0.3989], ["C", 0.8333, 0.6667, 0.3989], ["C", 0.8333, 0.1667, 0.3989], ["Si", 1.0, 0.5, 0.3596], ["Si", 0.1667, 0.8333, 0.3596], ["Si", 0.0, 0.0, 0.3596], ["Si", 0.1667, 0.3333, 0.3596], ["Si", 0.3333, 0.6667, 0.3596], ["Si", 0.3333, 0.1667, 0.3596], ["Si", 0.5, 0.5, 0.3596], ["Si", 0.6667, 0.8333, 0.3596], ["Si", 0.5, 1.0, 0.3596], ["Si", 0.6667, 0.3333, 0.3596], ["Si", 0.8333, 0.6667, 0.3596], ["Si", 0.8333, 0.1667, 0.3596], ["C", 0.1667, 0.6667, 0.3465], ["C", 0.3333, 0.0, 0.3465], ["C", 0.1667, 0.1667, 0.3465], ["C", 0.3333, 0.5, 0.3465], ["C", 0.5, 0.8333, 0.3465], ["C", 0.5, 0.3333, 0.3465], ["C", 0.6667, 0.6667, 0.3465], ["C", 0.8333, 0.0, 0.3465], ["C", 0.6667, 0.1667, 0.3465], ["C", 0.8333, 0.5, 0.3465], ["C", 0.0, 0.8333, 0.3465], ["C", 0.0, 0.3333, 0.3465], ["H", 0.1667, 0.6667, 0.3243], ["H", 0.3333, 0.0, 0.3243], ["H", 0.1667, 0.1667, 0.3243], ["H", 0.3333, 0.5, 0.3243], ["H", 0.5, 0.8333, 0.3243], ["H", 0.5, 0.3333, 0.3243], ["H", 0.6667, 0.6667, 0.3243], ["H", 0.8333, 0.0, 0.3243], ["H", 0.6667, 0.1667, 0.3243], ["H", 0.8333, 0.5, 0.3243], ["H", 0.0, 0.8333, 0.3243], ["H", 0.0, 0.3333, 0.3243], ["Si", 0.9995, 0.4947, 0.9985], ["Si", 0.1713, 0.829, 0.9987], ["Si", 0.0024, 0.0021, 0.0019], ["Si", 0.1587, 0.3273, 0.0001], ["Si", 0.3307, 0.6675, 0.0001], ["Si", 0.331, 0.1652, 0.998], ["Si", 0.5, 0.5005, 0.9972], ["Si", 0.6698, 0.8355, 0.002], ["Si", 0.5046, 0.0021, 0.0025], ["Si", 0.6671, 0.3275, 0.9987], ["Si", 0.8342, 0.6728, 0.9984], ["Si", 0.8361, 0.1685, 0.0034], ["C", 0.1651, 0.6641, 0.0133], ["C", 0.3344, 0.9989, 0.0121], ["C", 0.1675, 0.1657, 0.0137], ["C", 0.3329, 0.4992, 0.011], ["C", 0.5011, 0.8324, 0.0131], ["C", 0.5018, 0.3336, 0.0106], ["C", 0.6661, 0.6658, 0.0124], ["C", 0.8353, 0.0006, 0.0147], ["C", 0.6685, 0.1683, 0.0151], ["C", 0.8316, 0.5016, 0.01], ["C", 0.0041, 0.8331, 0.0119], ["C", 0.9991, 0.3332, 0.0149], ["Si", 0.166, 0.6658, 0.052], ["Si", 0.3329, 0.9997, 0.0517], ["Si", 0.1668, 0.1664, 0.0523], ["Si", 0.3332, 0.4997, 0.0513], ["Si", 0.4999, 0.8327, 0.0525], ["Si", 0.5005, 0.3336, 0.051], ["Si", 0.6662, 0.6655, 0.0519], ["Si", 0.8341, 0.0005, 0.0531], ["Si", 0.6669, 0.1677, 0.0532], ["Si", 0.8325, 0.5004, 0.051], ["Si", 0.0012, 0.8327, 0.0518], ["Si", 0.0001, 0.3336, 0.0528], ["C", 0.1667, 0.5, 0.0652], ["C", 0.3333, 0.8333, 0.0652], ["C", 0.1667, 1.0, 0.0652], ["C", 0.3333, 0.3333, 0.0652], ["C", 0.5, 0.6667, 0.0652], ["C", 0.5, 0.1667, 0.0652], ["C", 0.6667, 0.5, 0.0652], ["C", 0.8333, 0.8333, 0.0652], ["C", 0.6667, 1.0, 0.0652], ["C", 0.8333, 0.3333, 0.0652], ["C", 0.0, 0.6667, 0.0652], ["C", 0.0, 0.1667, 0.0652], ["Si", 0.1667, 0.5, 0.1045], ["Si", 0.3333, 0.8333, 0.1045], ["Si", 0.1667, 1.0, 0.1045], ["Si", 0.3333, 0.3333, 0.1045], ["Si", 0.5, 0.6667, 0.1045], ["Si", 0.5, 0.1667, 0.1045], ["Si", 0.6667, 0.5, 0.1045], ["Si", 0.8333, 0.8333, 0.1045], ["Si", 0.6667, 1.0, 0.1045], ["Si", 0.8333, 0.3333, 0.1045], ["Si", 0.0, 0.6667, 0.1045], ["Si", 0.0, 0.1667, 0.1045], ["C", 0.1667, 0.6667, 0.1176], ["C", 0.3333, 0.0, 0.1176], ["C", 0.1667, 0.1667, 0.1176], ["C", 0.3333, 0.5, 0.1176], ["C", 0.5, 0.8333, 0.1176], ["C", 0.5, 0.3333, 0.1176], ["C", 0.6667, 0.6667, 0.1176], ["C", 0.8333, 0.0, 0.1176], ["C", 0.6667, 0.1667, 0.1176], ["C", 0.8333, 0.5, 0.1176], ["C", 0.0, 0.8333, 0.1176], ["C", 0.0, 0.3333, 0.1176], ["Si", 0.1667, 0.6667, 0.1567], ["Si", 0.3333, 0.0, 0.1567], ["Si", 0.1667, 0.1667, 0.1567], ["Si", 0.3333, 0.5, 0.1567], ["Si", 0.5, 0.8333, 0.1567], ["Si", 0.5, 0.3333, 0.1567], ["Si", 0.6667, 0.6667, 0.1567], ["Si", 0.8333, 0.0, 0.1567], ["Si", 0.6667, 0.1667, 0.1567], ["Si", 0.8333, 0.5, 0.1567], ["Si", 0.0, 0.8333, 0.1567], ["Si", 0.0, 0.3333, 0.1567], ["C", 1.0, 0.5, 0.1697], ["C", 0.1667, 0.8333, 0.1697], ["C", 0.0, 0.0, 0.1697], ["C", 0.1667, 0.3333, 0.1697], ["C", 0.3333, 0.6667, 0.1697], ["C", 0.3333, 0.1667, 0.1697], ["C", 0.5, 0.5, 0.1697], ["C", 0.6667, 0.8333, 0.1697], ["C", 0.5, 1.0, 0.1697], ["C", 0.6667, 0.3333, 0.1697], ["C", 0.8333, 0.6667, 0.1697], ["C", 0.8333, 0.1667, 0.1697], ["Si", 1.0, 0.5, 0.209], ["Si", 0.1667, 0.8333, 0.209], ["Si", 0.0, 0.0, 0.209], ["Si", 0.1667, 0.3333, 0.209], ["Si", 0.3333, 0.6667, 0.209], ["Si", 0.3333, 0.1667, 0.209], ["Si", 0.5, 0.5, 0.209], ["Si", 0.6667, 0.8333, 0.209], ["Si", 0.5, 1.0, 0.209], ["Si", 0.6667, 0.3333, 0.209], ["Si", 0.8333, 0.6667, 0.209], ["Si", 0.8333, 0.1667, 0.209], ["C", 0.1667, 0.6667, 0.222], ["C", 0.3333, 0.0, 0.222], ["C", 0.1667, 0.1667, 0.222], ["C", 0.3333, 0.5, 0.222], ["C", 0.5, 0.8333, 0.222], ["C", 0.5, 0.3333, 0.222], ["C", 0.6667, 0.6667, 0.222], ["C", 0.8333, 0.0, 0.222], ["C", 0.6667, 0.1667, 0.222], ["C", 0.8333, 0.5, 0.222], ["C", 0.0, 0.8333, 0.222], ["C", 0.0, 0.3333, 0.222], ["H", 0.1667, 0.6667, 0.2442], ["H", 0.3333, 0.0, 0.2442], ["H", 0.1667, 0.1667, 0.2442], ["H", 0.3333, 0.5, 0.2442], ["H", 0.5, 0.8333, 0.2442], ["H", 0.5, 0.3333, 0.2442], ["H", 0.6667, 0.6667, 0.2442], ["H", 0.8333, 0.0, 0.2442], ["H", 0.6667, 0.1667, 0.2442], ["H", 0.8333, 0.5, 0.2442], ["H", 0.0, 0.8333, 0.2442], ["H", 0.0, 0.3333, 0.2442], ["O", 0.8362, 0.7671, 0.7774], ["O", 0.0263, 0.5004, 0.6018], ["P", 0.6529, 0.2828, 0.7441], ["O", 0.5398, 0.127, 0.8097], ["N", 0.2171, 0.8811, 0.6119], ["P", 0.1761, 0.1691, 0.7843], ["P", 0.9673, 0.4665, 0.7268], ["O", 0.3769, 0.8707, 0.9279], ["O", 0.1008, 0.9922, 0.6452], ["O", 0.1566, 0.2538, 0.758], ["P", 0.8364, 0.8592, 0.9535], ["N", 0.444, 0.043, 0.652], ["O", 0.1912, 0.2566, 0.8091], ["N", 0.9987, 0.3996, 0.8382], ["P", 0.1924, 0.4015, 0.7448], ["P", 0.121, 0.2047, 0.8887], ["Mg", 0.8453, 0.064, 0.9015], ["Mg", 0.7594, 0.5846, 0.6376], ["O", 0.8144, 0.1586, 0.969], ["O", 0.9505, 0.998, 0.6034], ["O", 0.157, 0.3584, 0.6017], ["O", 0.3036, 0.4394, 0.9308], ["O", 0.3263, 0.7705, 0.7838], ["O", 0.9952, 0.0927, 0.8722], ["O", 0.8037, 0.3364, 0.7254], ["O", 0.5165, 0.9837, 0.7035], ["Mg", 0.103, 0.4284, 0.9383], ["O", 0.2896, 0.5316, 0.7642], ["P", 0.4682, 0.5204, 0.9308], ["O", 0.7642, 0.9649, 0.7043], ["O", 0.0224, 0.0249, 0.7853], ["O", 0.1738, 0.8195, 0.666], ["P", 0.8084, 0.9926, 0.6143], ["O", 0.6678, 0.6768, 0.661], ["P", 0.3883, 0.9745, 0.6235], ["O", 0.7604, 0.6168, 0.5994], ["O", 0.3209, 0.5738, 0.8161], ["O", 0.6691, 0.2838, 0.9639], ["O", 0.681, 0.856, 0.6003], ["O", 0.5015, 0.008, 0.8566], ["O", 0.573, 0.3642, 0.6379], ["Mg", 0.3497, 0.9823, 0.7841], ["O", 0.0438, 0.2451, 0.9123], ["P", 0.2664, 0.6163, 0.7914], ["Mg", 0.2132, 0.2236, 0.9425], ["Mg", 0.8417, 0.5894, 0.7744], ["O", 0.0205, 0.4799, 0.6979], ["O", 0.9632, 0.7232, 0.6331], ["O", 0.2921, 0.9733, 0.8253], ["N", 0.2399, 0.1189, 0.6914], ["O", 0.2348, 0.3353, 0.8713], ["P", 0.1575, 0.4936, 0.6149], ["O", 0.8206, 0.1348, 0.6012], ["O", 0.4504, 0.2105, 0.8524], ["P", 0.9456, 0.4281, 0.8083], ["P", 0.4958, 0.056, 0.7294], ["O", 0.6761, 0.4068, 0.7616], ["O", 0.3312, 0.6905, 0.9662], ["O", 0.8356, 0.7183, 0.9636], ["O", 0.2862, 0.1299, 0.7767], ["Mg", 0.702, 0.0937, 0.7928], ["O", 0.1258, 0.2991, 0.968], ["O", 0.3405, 0.9605, 0.7385], ["O", 0.9731, 0.5875, 0.7432], ["O", 0.5313, 0.4917, 0.6999], ["Mg", 0.5329, 0.8528, 0.9129], ["P", 0.8755, 0.9181, 0.7702], ["Mg", 0.4081, 0.292, 0.8845], ["P", 0.6615, 0.0338, 0.8564], ["O", 0.9314, 0.9396, 0.7379], ["O", 0.5146, 0.5144, 0.9631], ["O", 0.3604, 0.2067, 0.6049], ["O", 0.8369, 0.8939, 0.9238], ["O", 0.6835, 0.106, 0.9254], ["O", 0.7804, 0.9891, 0.6441], ["O", 0.5396, 0.0173, 0.9686], ["P", 0.2579, 0.7499, 0.9442], ["O", 0.1409, 0.4801, 0.6452], ["O", 0.2984, 0.6303, 0.6034], ["O", 0.944, 0.4501, 0.8887], ["O", 0.3348, 0.3465, 0.6465], ["N", 0.5377, 0.2238, 0.7186], ["O", 0.5192, 0.4363, 0.9131], ["P", 0.8979, 0.3501, 0.8653], ["O", 0.8697, 0.2928, 0.7912], ["N", 0.7674, 0.1963, 0.8682], ["O", 0.9632, 0.9183, 0.6877], ["O", 0.7535, 0.7223, 0.7117], ["Mg", 0.3406, 0.3367, 0.6901], ["O", 0.0439, 0.1737, 0.67], ["P", 0.1045, 0.8446, 0.6414], ["O", 0.9769, 0.9874, 0.9672], ["Mg", 0.6782, 0.325, 0.686], ["O", 0.2182, 0.1566, 0.904], ["O", 0.9973, 0.4746, 0.9664], ["O", 0.4713, 0.474, 0.6031], ["Mg", 0.3186, 0.9795, 0.6887], ["O", 0.7188, 0.3301, 0.5996], ["O", 0.767, 0.5337, 0.6808], ["Mg", 0.6765, 0.027, 0.6764], ["P", 0.6763, 0.1454, 0.9549], ["O", 0.2537, 0.4152, 0.7169], ["O", 0.7019, 0.0032, 0.8287], ["O", 0.7675, 0.2354, 0.6643], ["Mg", 0.9873, 0.3288, 0.6696], ["O", 0.1599, 0.6274, 0.9261], ["O", 0.6992, 0.8512, 0.9676], ["O", 0.5316, 0.6773, 0.9229], ["O", 0.874, 0.5186, 0.8095], ["Mg", 0.6492, 0.2041, 0.6301], ["P", 0.4398, 0.0861, 0.8354], ["P", 0.1011, 0.0707, 0.6749], ["O", 0.1827, 0.8134, 0.9643], ["Mg", 0.1958, 0.3923, 0.8359], ["O", 0.6597, 0.9357, 0.8802], ["P", 0.8477, 0.8915, 0.7098], ["P", 0.6711, 0.6017, 0.6871], ["N", 0.6085, 0.1213, 0.7559], ["P", 0.4347, 0.3485, 0.6249], ["O", 0.0964, 0.5343, 0.7922], ["O", 0.3177, 0.1625, 0.9654], ["O", 0.0401, 0.3895, 0.7441], ["O", 0.7695, 0.968, 0.7729], ["N", 0.5092, 0.0087, 0.6021]]}, "definitions": "The barrier for holes is the channel's valence edge less the insulator's, and that for electrons is the insulator's conduction edge less the channel's. By our own rule, the glass's valence edge passes over one filled level for every 20 anions, which in oxides usually puts it 0.2 to 0.7 eV under the highest, and with nitrogen can put it further. Its conduction edge passes over up to as many empty levels that are spread over fewer than ten atoms.", "run_times": ["r²SCAN and HSE06 on the channel's crystal (8 atoms): 8 s on 16 vCPUs (Intel Xeon).", "melt, quench and vibrations of the glass with PET-MAD, 6 runs (118 atoms): 2,331 to 2,691 s each on 4 vCPUs (AMD EPYC).", "r²SCAN relaxation of the glass in the DFT code, 5 runs (118 atoms): 237 to 1,331 s each on 16 vCPUs (Intel Xeon).", "levels of the glass in the DFT code, once with HSE06 and twice with dielectric-dependent PBE0, 5 runs (118 atoms): 442 to 679 s each on 16 vCPUs (Intel Xeon).", "r²SCAN relaxation of the glass in the DFT code, with no result: 1,671 s on 16 vCPUs (Intel Xeon).", "melt and quench of the insulator on the channel with PET-MAD, 10 runs (292 atoms): 684 to 2,014 s each on 16 vCPUs (AMD EPYC, Intel Xeon).", "r²SCAN relaxation of the stack in the DFT code, 10 runs (388 atoms): 291 to 726 s each on 16 vCPUs (AMD EPYC, Intel Xeon)."]}